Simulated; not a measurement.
{"formula": "KLuTe2", "space_group": "P6_3/mmc", "property": "refractive index and optical absorption", "method": {"name": "r²SCAN with spin–orbit coupling, by independent particles, with the shift that would give HSE06's gap without the coupling, and without excitons, local fields or phonons", "program": "dft", "known_error": "In our tests it missed 15 measured gaps of compounds of Tl, Pb or Bi by 0.4 eV on average, mostly too low, and eight refractive indices were 4% too high."}, "notes": ["Each transition is smeared by 0.1 eV, which limits how well an onset is placed.", "The onsets share the error of HSE06's gap. In our tests on 150 semiconductors to which it gave 1 to 4 eV, HSE06 missed the measured gap by 0.3 eV on average, and was up to about 1 eV too narrow in ionic ones.", "The remaining notes are on the crystal's structure and ground state.", "The gap in r²SCAN+rVV10 is typically 20 to 30% too narrow, by our tests.", "With spin–orbit coupling a gap in r²SCAN+rVV10 is usually too narrow, so it needn't be nearer the real one than the gap without."], "structure": {"cell": {"a": 4.374, "c": 16.318}, "sites": [["K", "2c", "1/3", "2/3", 0.25], ["Lu", "2a", 0, 0, 0], ["Te", "4f", "1/3", "2/3", 0.6033]], "relaxed_in": "r²SCAN+rVV10", "starting_structure": "a calculated one from the Alexandria database"}, "values": {"refractive_index_at_long_wavelengths": 2.49, "electronic_permittivity": 6.22, "refractive_index_at_589_nm": 2.77, "refractive_index_at_589_nm_by_polarisation": {"across c": 2.85, "along c": 2.59}, "birefringence_at_long_wavelengths": 0.149, "birefringence_at_589_nm": 0.257, "abbe_number": null, "onset_of_direct_absorption_at_1_per_μm_eV": 2.76, "onset_above_band_gap_eV": 1.05, "onset_of_direct_absorption_at_10_per_μm_eV": 2.92, "direct_absorption_at_589_nm_per_μm": 0, "efficiency_of_an_ideal_solar_cell_0.5_μm_thick_by_direct_absorption_percent": 4.5}, "ground_state": {"method": "r²SCAN+rVV10", "program": "dft", "energy_above_hull_meV_per_atom": 8, "magnetic_order": "none"}, "notes_on_the_results": {"notes": ["Every transition is moved up by 0.42 eV, which without the coupling would make the least direct gap 2.99 eV, as in HSE06. The coupling narrows r²SCAN's least direct gap by 0.29 eV, to 2.28 eV, which the shift makes 2.70 eV. It narrows r²SCAN's band gap by 0.30 eV, and the same change turns the 2.01 eV in HSE06 into 1.71 eV.", "The polarisations' onsets lie close together: their spread, from where one reaches 1 per μm to where all do, is 0.03 eV.", "Up to 10 eV, the mean ε₂, smoothed by 0.1 eV, has peaks of 8.6 at 3.4 eV and 9.4 at 6.8 eV.", "The mean index rises by 0.3214 from 656 to 486 nm, for an Abbe number of 5.5, which doesn't count, since the crystal absorbs at or near those wavelengths.", "Sunlight (AM1.5G) offers 22.2 mA/cm² above the band gap of 1.71 eV, of which a film 500 nm thick on a mirror, with no reflection at its front, absorbs 3.6 by direct transitions. With only the radiative loss of a perfect absorber with that gap, a film's efficiency would be 4.5%. With so indirect a gap a real film also absorbs with a phonon's help, as silicon does, and could be far more efficient.", "Without the coupling, by the same functional and shift, absorption would reach 1 per μm at 3.01 eV, which is 1.00 eV above its band gap of 2.01 eV; the index at 589 nm would be 2.73; a film's efficiency would be 2.7%.", "The remaining notes are on the crystal's structure and ground state.", "The crystal lies 8 meV per atom above another structure of this formula, one built by analogy with a form of KErTe₂, in space group R-3m."]}, "run_times": {"this_property": ["r²SCAN single point, 2 runs (8 atoms): 17 s (54 k-points) and 22 s (243 k-points) on 4 vCPUs (Intel Xeon).", "r²SCAN single point with band energies, 2 runs (8 atoms, 54 k-points): 13 s (bands at 18 k-points) and 36 s (bands at 47 k-points) on 4 vCPUs (Intel Xeon).", "HSE06 single point with band energies (8 atoms, 54 k-points, bands at 3 k-points): 41 s on 16 vCPUs (Intel Xeon).", "r²SCAN+SOC single point with band energies (8 atoms, 54 k-points, with a search for the band edges over many further k-points): 12 s on 16 vCPUs (Intel Xeon).", "r²SCAN+SOC single point with independent-particle optics (8 atoms, 72 k-points, 9,000-point k-mesh for the optics, 246 bands): 15 min on 16 vCPUs (Intel Xeon).", "r²SCAN single point with independent-particle optics (8 atoms, 72 k-points, 9,000-point k-mesh for the optics, 123 bands): 2.3 min on 16 vCPUs (Intel Xeon).", "r²SCAN single point with independent-particle optics (8 atoms, 98 k-points, 123 bands, k·p interpolation between the k-points): 2.2 min on 4 vCPUs (Intel Xeon).", "Together these used 5.0 vCPU-hours."]}}